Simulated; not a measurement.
{"formula": "CaLa3Ni8", "space_group": "R3m", "property": "Bader charges", "method": {"name": "r²SCAN, with Bader's analysis of the density", "program": "our DFT code", "known_error": "In our tests on over 100 crystals, our DFT code's and VASP's mean charges of an element differed by 0.01 e in the median, and by about 0.3 e at most, in perchlorates, where our DFT code's match a calculation with all the electrons."}, "notes": ["A Bader charge is not an oxidation state: in a salt it's usually smaller, and in an alloy it also counts how the atoms share the space.", "Our own script averages the atoms' charges, and gives any maximum of the density on a bond between two like atoms of a non-metal or metalloid to those atoms.", "Electrons between the atoms, as in an electride, count as an atom's unless the density has a maximum there."], "values": {"mean_charges_e": {"Ca": 1.23, "La": 1.13, "Ni": -0.58}, "mean_basin_volumes_Å3": {"Ca": 12.1, "La": 19.6, "Ni": 15.0}}, "structure": {"cell": {"a": 5.125, "c": 25.197}, "sites": [["Ca", "3a", 0, 0, 0], ["La", "3a", 0, 0, 0.1233], ["La", "3a", 0, 0, 0.5022], ["La", "3a", 0, 0, 0.6288], ["Ni", "3a", 0, 0, 0.314], ["Ni", "3a", 0, 0, 0.8132], ["Ni", "9b", 0.1661, 0.8339, 0.3961], ["Ni", "9b", 0.1664, 0.8336, 0.8975]], "relaxed_in": "r²SCAN", "starting_structure": "a calculated one from the Alexandria database"}, "ground_state": {"method": "r²SCAN", "program": "our DFT code", "energy_above_hull_meV_per_atom": 17, "magnetic_order": "none"}, "run_times": {"this_property": ["Our DFT code, r²SCAN single point with Bader charges (12 atoms, 500 k-points): 77 s on 4 vCPUs (AMD EPYC)."]}}